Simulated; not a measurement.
{"formula": "AgZn2F5", "space_group": "Cmcm", "property": "electric field gradients and quadrupole couplings", "method": {"name": "r²SCAN", "program": "dft", "known_error": "In our tests on 74 crystals, 83 quadrupole couplings of various elements lay typically 10% from the measured ones, and within 25% four times in five, though small ones can be far off."}, "notes": ["The gradients are for atoms at rest. Vzz is the tensor's principal value of largest size. A coupling is the size of eQVzz/h, for the isotope's tabulated quadrupole moment Q (Stone, IAEA, INDC(NDS)-0833, 2021). A site's number counts its element's sites in the structure's order.", "The remaining notes are on the crystal's structure and ground state.", "r²SCAN puts Cu's and Ag's filled d levels too high, so such a compound's gap is typically 1 to 2 eV too narrow, and can close."], "values": {"sites": {"Ag": {"Vzz_1e21_V_per_m2": -6.81, "asymmetry": 0.79}, "Zn": {"Vzz_1e21_V_per_m2": -1.65, "asymmetry": 0.17, "Vzz_axis": "towards a neighbouring F", "isotope": "67Zn", "quadrupole_coupling_size_MHz": 4.86, "highest_NQR_line_MHz": 1.45}, "F1": {"Vzz_1e21_V_per_m2": 9.6, "asymmetry": 0.57}, "F2": {"Vzz_1e21_V_per_m2": -7.34, "asymmetry": 0.73}, "F3": {"Vzz_1e21_V_per_m2": 2.77, "asymmetry": 0.15}}}, "structure": {"cell": {"a": 3.978, "b": 10.273, "c": 10.075}, "sites": [["Ag", "4c", 0, 0.0649, 0.25], ["Zn", "8f", 0, 0.3576, 0.061], ["F", "4c", 0, 0.3036, 0.25], ["F", "8f", 0, 0.1742, 0.5335], ["F", "8f", 0, 0.4533, 0.6162]], "relaxed_in": "r²SCAN", "starting_structure": "a calculated one from the Alexandria database"}, "ground_state": {"method": "r²SCAN", "program": "dft", "energy_above_hull_meV_per_atom": 34, "magnetic_order": "none"}, "run_times": {"this_property": ["r²SCAN single point with electric field gradients (16 atoms, 180 k-points): 12 s on 4 vCPUs (AMD EPYC)."]}}